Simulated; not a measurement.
{"formula": "WOCl4", "space_group": "I4", "property": "relaxed structure and ground state", "method": {"name": "optB86b-vdW", "program": "VASP 6.6.1", "in_general": "The crystal is relaxed with density functional theory in VASP, a plane-wave PAW code, using optB86b-vdW, a nonlocal van der Waals functional, with spin. DFT starts from a learned potential's guess (PET-MAD or PET-OMat) where that lies near the starting structure, and from the starting structure too where the guess goes far. A few collinear magnetic orders are tried wherever a moment survives, and the relaxation keeps the starting symmetry unless such an order lowers it. All this is at 0 K, for perfectly ordered crystals, without zero-point energy, spin–orbit coupling or a Hubbard U. VASP gives the energies, forces and stresses, and our own optimiser moves the atoms and the cell, with the stress corrected for the finite cutoff."}, "values": {"volume_Å3_per_atom": 23.25, "density_g_per_cm3": 4.07, "formation_energy_eV_per_atom": -1.394, "band_gap_eV": 1.84, "least_direct_gap_eV": 1.94, "magnetic_order": "none"}, "structure": {"cell": {"a": 8.462, "c": 3.896}, "sites": [["W", "2a", 0, 0, 0], ["O", "2a", 0, 0, 0.4506], ["Cl", "8c", 0.071, 0.7393, 0.9312]], "relaxed_in": "optB86b-vdW", "starting_structure": "a measured one from the Crystallography Open Database", "before_relaxation": {"space_group": "I4", "cell": {"a": 8.48, "c": 3.995}, "sites": [["W", "2a", 0, 0, 0], ["O", "2a", 0, 0, 0.455], ["Cl", "8c", 0.0669, 0.7416, 0.9211]]}}, "measured": ["Measured at an unlisted temperature: a = 8.480 Å and c = 3.995 Å (Hess and Hartung, Zeitschrift für anorganische und allgemeine Chemie 344, 157, 1966; COD 1537407). The relaxed volume is 2.9% smaller. In the measured cell, the relaxed fractional coordinates put every atom within 0.05 Å of its measured place."], "notes_on_the_results": {"notes": ["Relaxed WOCl₄: space group I4, 6 atoms in the primitive cell, 23.25 Å³ per atom, 4.07 g/cm³", "Neighbours: W has 2 O at 1.76 and 2.14 Å and 4 Cl at 2.30 Å [WO₂Cl₄ octahedron, uneven bonds, angles 83 to 97°]. O has 2 W at 1.76 and 2.14 Å (180° apart). Cl has 1 W at 2.30 Å. The shortest W–W distance is 3.90 Å.", "The strongest bonds, judged by their lengths, form chains, and the shortest contact between those is Cl–Cl at 3.57 Å.", "Formation energy: −1.394 eV per atom, from bcc W (space group Im-3m), O₂ molecules and Cl₂ molecules.", "Magnetism: no moments survive from a start with parallel spins.", "Band gap (optB86b-vdW): 1.84 eV, indirect, from a point near k = (0.01, 0.66, 0.01) to Γ. The least direct gap is 1.94 eV, at Γ. Here k is in the reciprocal axes of the conventional cell."]}, "run_times": {"this_calculation": ["VASP, optB86b-vdW single point (6 atoms, 45 k-points, spin-polarised, light settings): 28 s on 16 vCPUs (AMD EPYC).", "The learned potential PET-OMat, finite-difference Hessian to precondition DFT's relaxation, 2 runs (6 atoms): 11 s each on 4 vCPUs (AMD EPYC).", "VASP, optB86b-vdW relaxation, 2 runs (6 atoms): 1.9 min (160 k-points, 3 steps) and 2.0 min (45 k-points, 8 steps) on 16 vCPUs.", "VASP, optB86b-vdW single point with band energies (6 atoms, 81 k-points, bands at 113 k-points): 77 s on 16 vCPUs (Intel Xeon).", "Together these used 92 vCPU-minutes."]}}